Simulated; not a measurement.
{"case": "B in place of Si at the interface of WSi₂(110) on Si(111)", "method": "The results below are calculated by density functional theory, and not measured. Each follows the name of its functional. The learned potential PET-MAD relaxed 247 starting structures. From its lowest, undistorted sites and displacements of the best, r²SCAN in our DFT code (PAW, 500 eV, Gaussian smearing of 0.1 eV) relaxed 25 to 0.02 eV/Å on a shifted 3×3 k-mesh, and gave the listed sites' values on 6×6. The slab has a dipole correction. Its two ends are held, at the distance that PET-MAD's relaxation or else the clean cell gave, unless r²SCAN's stress across it was over 0.3 GPa and so reset that. HSE06, also in our DFT code, ran on the whole cell at r²SCAN's structures. Its value is its difference from r²SCAN on 4×4, added to r²SCAN's. Taking that on 3×3 instead moves the energies and shifts that are given by up to 0.04 eV. For 1 of HSE06's sites our DFT code warned that a state with a gap or unpaired electrons might lie lower, which wasn't pursued. Band edges are the bulk crystal's in the same functional, placed in the cell by the potential at its atoms. For the lower density, only each region's lowest site, and any undistorted rival of a distorted one, were relaxed again by r²SCAN in a wider cell, with spin where they had it and values on 3×3. The meshes leave a change of under about 0.03 eV between the densities unresolved. A site has spin only where a moment is given. Nothing has spin–orbit coupling.", "check_against_measurements": "This method failed its check against measurements: r²SCAN missed 14 segregation and partition energies at silicides and germanides by 0.46 eV (root mean square), against 0.28 eV for guessing zero, though nearly all of those rest on one study each and about half weren't at equilibrium. Its shifts at the lowest site missed 22 measured changes in the effective barrier, mostly at unknown densities of dopant, by 0.26 eV, against 0.29 eV for guessing no change, and had the right sign for only 11 of the 15 that were 0.1 eV or more. No measurement tested the segregation energy from the semiconductor's interior, which site is lowest, the barriers themselves, or any value in HSE06 or at the lower density.", "numerical_checks": "In 24 cases at contacts, r²SCAN single points in VASP came within 0.08 eV of our DFT code's for one segregation energy each and any shift, and a finer k-mesh moved those by up to 0.04 eV. A longer search found no lower site for that energy but for a form of Se in Si that only a dense sheet can take. A slab thinner by a fifth moved four dopants' energies at one contact by up to 0.07 eV from the semiconductor's interior and 0.13 eV from the metal's.", "limits": "This is one ordered interface at 0 K, with one dopant atom in each cell. It has no steps, dislocations, vacancies, clusters or second phases, which can dominate a real sample, and nothing tests whether so much of the dopant would dissolve.", "interface": "Calculated figures here are r²SCAN's, unless another method is named. WSi₂ (C11b, space group I4/mmm, with a = 3.21 and c = 7.80 Å before straining) is laid with its (110) face on Si(111), and its [0 0 1] direction along the semiconductor's [1 −1 0]. The semiconductor has r²SCAN's own lattice, and the contact is strained to fit it, by −1.3% along that direction and −2.1% across it. That leaves it under a mean compression of 7.7 GPa, which a relaxed film lacks. That stress raises a dopant's energy inside the contact by about 0.24 eV for each 5 Å³ that it adds, and does the opposite for one that shrinks the crystal. This orientation was picked because it fits a small cell, and needn't be the one in which a real film grows. The Si ends in a plane of 4 Si, with 1 bond between those atoms. The next plane has 1 Si, and the one over it 6 Si and 3 W. At the interface, 1 Si lies off the contact's own sites, and is counted with it. The bonds from the semiconductor to the contact, up to 1.2 times the sum of the covalent radii, are 4 Si–W of 2.58 to 2.68 Å and 3 Si–Si of 2.31 to 2.55 Å. The slab has 29 Å of the semiconductor under 16 Å of the contact. The contact's far face is held on the strained crystal's sites, and is bare. Hydrogen closes every bond of the semiconductor's far face. The learned potential PET-MAD searched over where each crystal ends and how the two lie, with single atoms of W and Si added or removed, and r²SCAN relaxed 7 of its lowest structures. The lowest of those was taken. Short anneals with that potential then found no lower arrangement of the same atoms. The search may have missed a lower structure, and kept only abrupt ones, so any mixing or further reaction of the two crystals is left out. The structure wasn't compared with a measured one.", "definitions": "The segregation energy is that of the cell with B on the lowest site found at the interface, less that with it on the lowest found in one side's interior, both in place of Si. It is negative where the dopant prefers the interface, which reaches from about 3.9 Å under the boundary to 3.3 Å over it. The boundary is the height at which Si, below, meets WSi₂. The energies in sites count from that lowest site at the interface. Every cell is neutral and has one dopant, so in an interior too the dopants form a sheet. Its carriers can pass to the other side, 1 to 2 nm away, so that reference isn't a bulk crystal's at a set Fermi level. The shift is the doped cell's barrier for electrons less the clean cell's, from the electrostatic potential at the deep atoms of each side, so that it includes any band bending in the first 1 to 2 nm. The barrier for holes changes by as much the other way. A barrier lies between the Fermi level and a band edge of bulk Si, and is negative where the Fermi level is in that band. B was also tried in place of W or as an interstitial, with DFT only where the potential put that near the lowest. Sites that replace different atoms are compared at the chemical potentials that the crystals Si and WSi₂ set.", "warnings": ["Some of these results are doubtful; see the notes after them."], "dopant_density_in_1e14_per_cm2": 1.95, "segregation_energy_eV": {"from the interior of Si": {"r2SCAN": -1.39, "HSE06": -1.59}, "from the interior of WSi₂": {"r2SCAN": -1.6, "HSE06": -1.62}}, "electron_barrier_shift_eV": {"r2SCAN": 0.34, "HSE06": 0.51}, "lowest_site_at_the_interface": {"relaxed_in": "r2SCAN", "place": "the first atomic layer of WSi₂", "sort": "in place of Si", "height_over_the_boundary_A": 0.6, "neighbours": "4 Si at 1.97 to 2.10 Å and 2 W at 2.59 to 2.79 Å", "replaces_atom": 76, "moved_off_that_site_A": 0.6}, "partition_energy_eV": {"inside WSi₂ less inside Si": {"r2SCAN": 0.21, "HSE06": 0.03}}, "barriers_eV": {"r2SCAN": {"clean": {"for electrons": 0.31, "for holes": 0.47}, "doped": {"for electrons": 0.65, "for holes": 0.13}}, "HSE06": {"clean": {"for electrons": 0.44, "for holes": 0.72}, "doped": {"for electrons": 0.95, "for holes": 0.21}}}, "at_a_lower_density_in_r2SCAN": {"dopant_density_in_1e14_per_cm2": 0.49, "segregation_energy_eV": {"from the interior of Si": -1.2, "from the interior of WSi₂": -1.62}, "electron_barrier_shift_eV": 0.12, "neighbours_at_the_interface": "4 Si at 1.98 to 2.11 Å and 2 W at 2.61 to 2.77 Å"}, "sites": [{"relaxed_in": "r2SCAN", "place": "the interior of Si", "sort": "in place of Si", "height_over_the_boundary_A": -16.2, "neighbours": "4 Si at 2.07 to 2.13 Å", "replaces_atom": 35, "counts_as_the_interface": false, "energy_eV": {"r2SCAN": 1.39, "HSE06": 1.59}, "raises_the_upper_ends_levels_against_the_lowers_by_eV": {"r2SCAN": -0.56}}, {"relaxed_in": "r2SCAN", "place": "the sixth atomic layer of Si", "sort": "in place of Si", "height_over_the_boundary_A": -7.6, "neighbours": "4 Si at 2.06 to 2.13 Å", "replaces_atom": 67, "counts_as_the_interface": false, "energy_eV": {"r2SCAN": 1.24}, "raises_the_upper_ends_levels_against_the_lowers_by_eV": {"r2SCAN": -0.47}}, {"relaxed_in": "r2SCAN", "place": "the third atomic layer of Si", "sort": "in place of Si", "height_over_the_boundary_A": -3.7, "neighbours": "4 Si at 2.02 to 2.14 Å", "replaces_atom": 82, "counts_as_the_interface": true, "energy_eV": {"r2SCAN": 0.93, "HSE06": 1.01}, "electron_barrier_shift_eV": {"r2SCAN": 0.42, "HSE06": 0.61}}, {"relaxed_in": "r2SCAN", "place": "the second atomic layer of Si", "sort": "in place of Si", "height_over_the_boundary_A": -1.4, "neighbours": "4 Si at 1.95 to 2.16 Å", "replaces_atom": 79, "largest_move_of_another_atom_A": 0.9, "counts_as_the_interface": true, "energy_eV": {"r2SCAN": 0.54}, "electron_barrier_shift_eV": {"r2SCAN": 0.37}}, {"relaxed_in": "r2SCAN", "place": "the second atomic layer of Si", "sort": "in place of Si", "height_over_the_boundary_A": -1.4, "neighbours": "4 Si at 1.94 to 2.14 Å", "replaces_atom": 83, "counts_as_the_interface": true, "energy_eV": {"r2SCAN": 0.62}, "electron_barrier_shift_eV": {"r2SCAN": 0.36}}, {"relaxed_in": "r2SCAN", "place": "the first atomic layer of WSi₂", "sort": "in place of Si", "height_over_the_boundary_A": 0.6, "neighbours": "4 Si at 1.97 to 2.10 Å and 2 W at 2.59 to 2.79 Å", "replaces_atom": 76, "moved_off_that_site_A": 0.6, "counts_as_the_interface": true, "energy_eV": {"r2SCAN": 0.0, "HSE06": 0.0}, "electron_barrier_shift_eV": {"r2SCAN": 0.34, "HSE06": 0.51}}, {"relaxed_in": "r2SCAN", "place": "the interface", "sort": "in place of Si", "height_over_the_boundary_A": 0.7, "neighbours": "4 Si at 1.97 to 2.11 Å and 2 W at 2.58 to 2.68 Å", "replaces_atom": 112, "moved_off_that_site_A": 1.6, "largest_move_of_another_atom_A": 0.7, "counts_as_the_interface": true, "energy_eV": {"r2SCAN": 0.24}, "electron_barrier_shift_eV": {"r2SCAN": 0.35}}, {"relaxed_in": "r2SCAN", "place": "the interior of WSi₂", "sort": "in place of Si", "height_over_the_boundary_A": 8.9, "neighbours": "5 Si at 2.40 to 2.60 Å and 5 W at 2.48 to 2.69 Å", "replaces_atom": 138, "counts_as_the_interface": false, "energy_eV": {"r2SCAN": 1.6, "HSE06": 1.62}}], "change_in_an_electrons_potential_energy": {"about": "In r²SCAN, with the dopant on that lowest site: the median over the other atoms in slices of 4 Å, against the deep atoms of Si.", "height_over_the_boundary_A": [-29, -26, -22, -17, -13, -10, -6, -2, 2, 6, 10, 15], "eV": [-0.01, 0.0, 0.0, 0.0, 0.01, 0.02, 0.05, 0.06, -0.16, -0.22, -0.3, -0.39]}, "structures": {"about": "Cartesian positions in Å, both relaxed in r²SCAN. The doped one has the lowest site at the interface, and began from PET-MAD's relaxed structure. Atoms count from 1.", "cell": [[7.6993, 0.0, 0.0], [-3.8496, 6.6678, 0.0], [0.0, 0.0, 59.8041]], "boundary_z": 37.51, "held_atoms": [1, 2, 8, 9, 15, 16, 22, 23, 29, 30, 31, 32, 119, 120, 121, 122, 123, 124, 131, 132, 133, 134, 135, 136, 143, 144, 145, 146, 147, 148], "clean": ["Si -1.917 3.328 7.995", "Si 0.008 4.440 8.755", "Si 0.008 4.440 11.109", "Si 1.932 5.551 11.896", "Si 1.933 5.552 14.252", "Si -3.842 6.663 15.039", "Si -3.842 6.663 17.396", "Si -3.842 6.662 7.995", "Si 1.932 1.106 8.755", "Si 1.933 1.106 11.110", "Si 3.857 2.218 11.896", "Si 3.858 2.218 14.252", "Si -1.917 3.329 15.039", "Si -1.917 3.329 17.396", "Si 1.932 3.329 7.995", "Si 3.857 4.440 8.755", "Si 3.858 4.440 11.109", "Si -1.917 5.551 11.896", "Si -1.917 5.551 14.253", "Si 0.007 6.663 15.038", "Si 0.007 6.663 17.396", "Si 0.008 6.662 7.995", "Si 5.782 1.106 8.755", "Si 5.782 1.106 11.109", "Si 0.008 2.217 11.896", "Si 0.008 2.218 14.253", "Si 1.932 3.329 15.038", "Si 1.933 3.330 17.395", "H -1.917 3.329 6.500", "H -3.842 6.662 6.500", "H 1.932 3.328 6.500", "H 0.008 6.662 6.501", "Si 1.932 1.108 18.181", "Si 1.932 1.109 20.538", "Si 3.856 2.219 21.325", "Si 3.856 2.220 23.683", "Si -1.920 3.335 24.466", "Si -1.922 3.340 26.822", "Si 0.005 4.444 27.613", "Si 0.004 4.445 29.971", "Si 1.911 5.591 30.746", "Si 0.008 4.441 18.181", "Si 0.008 4.441 20.538", "Si 1.933 5.551 21.326", "Si 1.934 5.550 23.684", "Si -3.841 6.664 24.466", "Si -3.839 6.664 26.823", "Si 1.939 1.096 27.619", "Si 1.947 1.082 29.980", "Si 3.867 2.220 30.745", "Si 5.781 1.107 18.183", "Si 5.781 1.106 20.540", "Si 0.006 2.219 21.325", "Si 0.005 2.219 23.682", "Si 1.929 3.327 24.472", "Si 1.927 3.322 26.831", "Si 3.845 4.443 27.612", "Si 3.831 4.445 29.969", "Si -1.938 5.519 30.772", "Si 3.857 4.441 18.181", "Si 3.858 4.441 20.538", "Si -1.917 5.554 21.322", "Si -1.915 5.556 23.678", "Si 0.010 6.665 24.467", "Si 0.015 6.665 26.824", "Si 5.789 1.119 27.599", "Si 5.799 1.132 29.952", "Si 0.038 2.221 30.750", "Si 1.887 5.627 33.102", "Si 3.840 6.669 33.913", "Si 0.003 0.014 36.265", "Si 1.736 1.448 37.127", "Si 3.879 2.216 33.101", "Si -1.852 3.227 33.946", "Si 5.869 3.005 36.316", "Si -1.022 5.406 37.786", "Si -1.982 5.466 33.137", "Si -0.116 6.657 33.881", "Si 3.622 0.244 36.222", "Si 5.636 0.777 37.225", "Si 0.079 2.212 33.105", "Si 1.988 3.411 33.840", "Si 2.189 3.600 36.156", "Si 4.218 4.480 37.154", "W 4.984 4.603 39.635", "Si 6.257 2.342 39.584", "Si 7.537 0.152 39.631", "W -0.789 5.693 41.884", "Si 0.506 3.461 41.922", "Si 1.779 1.257 41.906", "W 4.990 0.140 44.168", "Si 2.429 4.581 44.174", "Si 3.705 2.371 44.167", "W 4.986 0.156 39.662", "Si 2.445 4.592 39.517", "Si 3.716 2.389 39.593", "W 6.929 1.263 41.903", "Si 4.345 5.689 41.867", "Si 5.622 3.474 41.872", "W 1.144 2.364 44.180", "Si 2.430 0.133 44.178", "Si -0.146 4.594 44.178", "W 1.142 2.345 39.577", "Si 2.429 0.196 39.635", "Si -0.050 4.551 39.697", "W 3.051 3.469 41.887", "Si 4.354 1.252 41.869", "Si 1.788 5.704 41.866", "W 4.992 4.586 44.171", "Si 6.277 2.358 44.178", "Si 7.554 0.147 44.171", "Si 0.308 3.476 37.419", "W 6.917 1.253 46.458", "Si 4.354 5.692 46.459", "Si 5.630 3.482 46.459", "W 1.144 2.364 48.740", "Si 2.431 0.135 48.746", "Si -0.143 4.594 48.747", "W 3.069 3.476 51.020", "Si 4.356 1.247 51.020", "Si 1.782 5.705 51.020", "W 4.994 4.587 53.304", "Si 6.281 2.358 53.304", "Si 7.556 0.148 53.304", "W 3.068 3.476 46.458", "Si 4.355 1.247 46.457", "Si 1.781 5.705 46.459", "W 4.994 4.587 48.739", "Si 6.280 2.358 48.745", "Si 7.556 0.148 48.746", "W -0.780 5.698 51.020", "Si 0.507 3.469 51.020", "Si 1.782 1.260 51.020", "W 4.994 0.142 53.304", "Si 2.431 4.580 53.304", "Si 3.707 2.371 53.304", "W -0.782 5.699 46.459", "Si 0.505 3.470 46.463", "Si 1.782 1.258 46.463", "W 4.994 0.142 48.739", "Si 2.431 4.580 48.745", "Si 3.706 2.371 48.745", "W 6.919 1.253 51.020", "Si 4.356 5.692 51.020", "Si 5.632 3.482 51.020", "W 1.144 2.364 53.304", "Si 2.431 0.135 53.304", "Si -0.143 4.593 53.304"], "doped": ["Si -1.917 3.328 8.083", "Si 0.008 4.440 8.843", "Si 0.003 4.440 11.199", "Si 1.927 5.551 11.987", "Si 1.923 5.552 14.345", "Si -3.852 6.663 15.132", "Si -3.857 6.663 17.491", "Si -3.842 6.662 8.083", "Si 1.932 1.106 8.843", "Si 1.928 1.106 11.199", "Si 3.852 2.217 11.987", "Si 3.848 2.217 14.346", "Si -1.927 3.329 15.133", "Si -1.931 3.328 17.492", "Si 1.932 3.329 8.083", "Si 3.857 4.440 8.843", "Si 3.853 4.440 11.199", "Si -1.923 5.551 11.987", "Si -1.927 5.551 14.346", "Si -0.003 6.663 15.134", "Si -0.007 6.663 17.493", "Si 0.008 6.662 8.084", "Si 5.782 1.106 8.843", "Si 5.778 1.106 11.199", "Si 0.002 2.217 11.987", "Si -0.002 2.217 14.345", "Si 1.922 3.329 15.132", "Si 1.918 3.329 17.491", "H -1.917 3.329 6.588", "H -3.842 6.662 6.589", "H 1.932 3.328 6.589", "H 0.008 6.662 6.589", "Si 1.916 1.107 18.279", "Si 1.912 1.108 20.637", "Si 3.837 2.219 21.424", "Si 3.833 2.220 23.781", "Si -1.946 3.335 24.570", "Si -1.952 3.341 26.927", "Si -0.023 4.445 27.709", "Si -0.025 4.450 30.064", "Si 1.876 5.596 30.853", "Si -0.007 4.440 18.280", "Si -0.011 4.439 20.639", "Si 1.913 5.550 21.426", "Si 1.911 5.549 23.785", "Si -3.865 6.659 24.577", "Si -3.868 6.656 26.937", "Si 1.911 1.095 27.721", "Si 1.914 1.082 30.081", "Si 3.831 2.193 30.885", "Si 5.767 1.106 18.280", "Si 5.763 1.106 20.639", "Si -0.014 2.217 21.430", "Si -0.019 2.217 23.791", "Si 1.907 3.326 24.576", "Si 1.902 3.321 26.936", "Si 3.817 4.435 27.739", "Si 3.800 4.430 30.108", "Si -1.961 5.523 30.877", "Si 3.842 4.441 18.278", "Si 3.839 4.441 20.636", "Si -1.937 5.553 21.423", "Si -1.940 5.555 23.780", "Si -0.014 6.665 24.566", "Si -0.013 6.666 26.922", "Si 5.759 1.119 27.704", "Si 5.765 1.134 30.056", "Si 0.006 2.228 30.843", "Si 1.841 5.633 33.207", "Si 3.811 6.678 33.972", "Si 0.019 0.104 36.310", "Si 1.741 1.533 37.148", "Si 3.832 2.156 33.254", "Si -1.907 3.228 34.019", "Si 5.843 3.123 36.386", "B -0.577 5.627 38.152", "Si -1.999 5.471 33.240", "Si -0.145 6.602 34.120", "Si 3.578 0.141 36.528", "Si 5.664 0.897 37.236", "Si 0.045 2.229 33.195", "Si 1.963 3.420 33.925", "Si 2.143 3.656 36.238", "Si 4.165 4.574 37.190", "W 5.009 4.618 39.665", "Si 6.263 2.348 39.496", "Si 7.551 0.164 39.628", "W -0.776 5.704 41.920", "Si 0.519 3.468 41.920", "Si 1.791 1.262 41.878", "W 5.000 0.145 44.190", "Si 2.437 4.587 44.172", "Si 3.713 2.374 44.160", "W 4.991 0.152 39.685", "Si 2.468 4.589 39.509", "Si 3.715 2.397 39.625", "W 6.943 1.270 41.919", "Si 4.361 5.695 41.857", "Si 5.635 3.477 41.862", "W 1.152 2.368 44.200", "Si 2.436 0.140 44.172", "Si -0.138 4.597 44.169", "W 1.143 2.371 39.595", "Si 2.418 0.178 39.551", "Si -0.079 4.555 39.733", "W 3.063 3.473 41.916", "Si 4.368 1.254 41.866", "Si 1.800 5.710 41.862", "W 4.999 4.590 44.191", "Si 6.286 2.363 44.172", "Si 7.563 0.152 44.158", "Si 0.174 3.808 37.421", "W 6.922 1.256 46.470", "Si 4.359 5.696 46.452", "Si 5.635 3.484 46.453", "W 1.146 2.366 48.745", "Si 2.433 0.138 48.741", "Si -0.140 4.594 48.741", "W 3.069 3.476 51.021", "Si 4.356 1.247 51.021", "Si 1.782 5.705 51.021", "W 4.994 4.587 53.304", "Si 6.281 2.358 53.304", "Si 7.556 0.148 53.304", "W 3.073 3.479 46.470", "Si 4.360 1.251 46.453", "Si 1.787 5.707 46.454", "W 4.996 4.589 48.744", "Si 6.282 2.360 48.740", "Si 7.559 0.149 48.741", "W -0.780 5.698 51.021", "Si 0.507 3.469 51.021", "Si 1.782 1.260 51.021", "W 4.994 0.142 53.304", "Si 2.431 4.580 53.304", "Si 3.707 2.371 53.304", "W -0.777 5.702 46.470", "Si 0.510 3.473 46.455", "Si 1.786 1.261 46.458", "W 4.996 0.144 48.745", "Si 2.433 4.583 48.739", "Si 3.709 2.371 48.740", "W 6.919 1.253 51.021", "Si 4.356 5.692 51.021", "Si 5.632 3.482 51.021", "W 1.144 2.364 53.304", "Si 2.431 0.135 53.304", "Si -0.143 4.593 53.304"]}, "notes_on_the_results": {"warnings": ["On some of the other sites r²SCAN's Fermi level reaches a band edge, which limits their shifts.", "In r²SCAN the fit leaves WSi₂ under a mean pressure of 7.7 GPa, which can move a misfitting dopant's energy there by tenths of an eV from a relaxed film's.", "In r²SCAN a site about halfway to the interior of Si differs from the like site there by −0.15 eV, so that reference depends on its depth or its neighbours.", "In r²SCAN the segregation energy from Si changes by +0.19 eV at the lower density, so the main value isn't a lone dopant's."]}, "run_times": ["r²SCAN relaxation in our DFT code, 42 runs (148 atoms): 99 to 466 s each on 16 vCPUs (AMD EPYC).", "search of the dopant's sites with the learned potential PET-MAD (148 atoms): 759 s on 16 vCPUs (AMD EPYC).", "r²SCAN single point in our DFT code, 22 runs (148 atoms): 73 to 777 s each on 16 vCPUs (AMD EPYC).", "HSE06 single point in our DFT code, 10 runs (148 atoms): 184 to 688 s each on 32 vCPUs (AMD EPYC).", "r²SCAN relaxation in our DFT code, 5 runs (592 atoms): 965 to 1,907 s each on 60 vCPUs (AMD EPYC, Intel Xeon).", "r²SCAN single point in our DFT code, 5 runs (592 atoms): 526 to 1,372 s each on 60 vCPUs (AMD EPYC, Intel Xeon).", "r²SCAN band edges of a bulk crystal in our DFT code, 2 runs (2 atoms): 5 s each on 16 vCPUs (AMD EPYC).", "HSE06 band edges of a bulk crystal in our DFT code (2 atoms): 7 s on 16 vCPUs (AMD EPYC)."]}